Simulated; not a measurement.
{"material": "amorphous SrO on Si", "family": "amorphous insulators on silicon, germanium and other cubic channels", "design": {"channel": "Si", "host": "Sr", "guest": null, "share": 0.1, "nitrogen": 0}, "what": "one periodic stack of amorphous SrO and Si(001), with two interfaces", "formula": "Sr55O71Si88", "method": "A stack is periodic, with two abrupt interfaces on Si(001), and has no native oxide, interlayer, hydrogen or fixed charge. The insulator has just enough extra anions to take the electrons of the faces' cut bonds. The insulator was melted and quenched between the faces by the learned potential PET-MAD, with every mass set to 25 u, under restraints that keep the channel whole, its back bonds free of anions, the anions apart and the film unpolarised. Then r²SCAN relaxed it for up to about eight steps at one k-point, with the channel's inner planes held, and lined up the two sides by the potentials at their atoms. The insulator's edges are medians over 6 cells of the glass alone, which PET-MAD quenched and r²SCAN relaxed. They are from PBE0 with 1/ε∞ of exact exchange, in one snapshot of PET-MAD's zero-point and 300 K vibrations. The channel's edges are HSE06's at r²SCAN's lattice, with the valence edge raised as spin–orbit coupling raises r²SCAN's. The code is our DFT code, but for the channel's lattice and spin–orbit shift and the glass's ε∞, which are VASP's.", "check_against_measurements": {"summary": "This method failed its check, against internal photoemission from one group on 12 channels and photoemission from seven groups on silicon. Between channels, a change in the insulator's conduction edge over the channel's valence edge was 0.68 eV off (root mean square), where 0.5 was allowed and predicting no change gives 0.70. A change of insulator was 0.69 eV off for electrons, against 0.64, and 0.87 for holes, against 0.92. Without silica, both were about twice as far off as predicting no change. Against internal photoemission, the conduction edges of insulators other than silica lay 0.5 eV too low on silicon, on average, and 0.5 eV too high on germanium. Barriers for holes were 0.7 eV too high on average, and Al₂O₃'s and HfO₂'s on silicon 0.9 to 2.3 eV too high. Nine of the alloy channels weren't compared, SiGe among them. The channel's gap, which the barrier for electrons subtracts, is unchecked, as are the density, the permittivity and the bonds.", "properties": {}}, "caveats": ["The potential feels no long-range field, and it sets where the ions near the interface end up, and so the interface's dipole. Melting eight pairs again in r²SCAN moved their mean barriers by up to 0.7 eV, and the standard errors leave that out.", "A stack has a gap if r²SCAN gives it over 0.3 eV at its one k-point. The others are averaged in, and the mean is unsound if they are the majority.", "By our own rule, a cell is partly crystallised if its cations' strongest Bragg peak is over half a perfect crystal's. Glassy ones have 0.15 to 0.4 of it, and some lie between.", "The hybrid's gaps of these glasses can miss those of real films by about 2 eV either way. Silica's is 9.9 eV against a measured 8.9 (Afanas'ev and Stesmans, 2000)."], "this_stack": {"electron_barrier_ev": 0.709, "hole_barrier_ev": 2.299, "r2scan_gap_at_one_k_point_ev": 1.156}, "mean_of_all_stacks": {"electron_barrier_ev": 0.735, "hole_barrier_ev": 2.273, "percent_with_a_gap": 80.0}, "partly_crystallised": false, "strongest_bragg_peak_of_the_cations": 0.243, "mean_atom_of_the_channel_faces": {"bonds_to_insulator_anions": 2.0, "bonds_to_insulator_cations": 0.0, "bonds_along_the_face": 0.0, "share_with_under_four_bonds": 0.0}, "largest_force_left_ev_angstrom": 0.091, "quench_ps": 13.8, "structure_from_learned_potential": {"lattice_angstrom": [[10.88, 0.0, 0.0], [0.0, 10.88, 0.0], [0.0, 0.0, 36.721]], "sites_fractional": [["Si", 0.9741, 0.9808, 0.3745], ["Si", 0.2651, 0.2711, 0.3703], ["Si", 0.0219, 0.5188, 0.3712], ["Si", 0.2308, 0.7294, 0.3697], ["Si", 0.5186, 0.024, 0.367], ["Si", 0.7291, 0.2277, 0.3737], ["Si", 0.4729, 0.4808, 0.3726], ["Si", 0.7706, 0.7711, 0.3698], ["Si", 0.124, 0.3764, 0.3331], ["Si", 0.3752, 0.1326, 0.3324], ["Si", 0.1216, 0.8784, 0.3359], ["Si", 0.3747, 0.624, 0.3331], ["Si", 0.6243, 0.3756, 0.3366], ["Si", 0.874, 0.1253, 0.3358], ["Si", 0.6278, 0.8772, 0.3328], ["Si", 0.8789, 0.6273, 0.3341], ["Si", 0.9985, 0.2492, 0.2974], ["Si", 0.2492, 0.0008, 0.2975], ["Si", 0.0018, 0.7523, 0.2965], ["Si", 0.2497, 0.4997, 0.2958], ["Si", 0.503, 0.2545, 0.2962], ["Si", 0.7524, 0.0024, 0.2962], ["Si", 0.5008, 0.7506, 0.2967], ["Si", 0.75, 0.5004, 0.298], ["Si", 0.125, 0.125, 0.2592], ["Si", 0.375, 0.375, 0.2592], ["Si", 0.125, 0.625, 0.2592], ["Si", 0.375, 0.875, 0.2592], ["Si", 0.625, 0.125, 0.2592], ["Si", 0.875, 0.375, 0.2592], ["Si", 0.625, 0.625, 0.2592], ["Si", 0.875, 0.875, 0.2592], ["Si", 0.0, 0.0, 0.2222], ["Si", 0.25, 0.25, 0.2222], ["Si", 0.0, 0.5, 0.2222], ["Si", 0.25, 0.75, 0.2222], ["Si", 0.5, 0.0, 0.2222], ["Si", 0.75, 0.25, 0.2222], ["Si", 0.5, 0.5, 0.2222], ["Si", 0.75, 0.75, 0.2222], ["Si", 0.125, 0.375, 0.1852], ["Si", 0.375, 0.125, 0.1852], ["Si", 0.125, 0.875, 0.1852], ["Si", 0.375, 0.625, 0.1852], ["Si", 0.625, 0.375, 0.1852], ["Si", 0.875, 0.125, 0.1852], ["Si", 0.625, 0.875, 0.1852], ["Si", 0.875, 0.625, 0.1852], ["Si", 0.0, 0.25, 0.1481], ["Si", 0.25, 0.0, 0.1481], ["Si", 0.0, 0.75, 0.1481], ["Si", 0.25, 0.5, 0.1481], ["Si", 0.5, 0.25, 0.1481], ["Si", 0.75, 0.0, 0.1481], ["Si", 0.5, 0.75, 0.1481], ["Si", 0.75, 0.5, 0.1481], ["Si", 0.125, 0.125, 0.1111], ["Si", 0.375, 0.375, 0.1111], ["Si", 0.125, 0.625, 0.1111], ["Si", 0.375, 0.875, 0.1111], ["Si", 0.625, 0.125, 0.1111], ["Si", 0.875, 0.375, 0.1111], ["Si", 0.625, 0.625, 0.1111], ["Si", 0.875, 0.875, 0.1111], ["Si", 0.9984, 0.002, 0.0748], ["Si", 0.2509, 0.249, 0.0747], ["Si", 0.9958, 0.5035, 0.0729], ["Si", 0.2488, 0.752, 0.074], ["Si", 0.5015, 0.9988, 0.0727], ["Si", 0.7495, 0.2513, 0.0739], ["Si", 0.4983, 0.5032, 0.0744], ["Si", 0.7511, 0.7499, 0.0739], ["Si", 0.1213, 0.3714, 0.0386], ["Si", 0.3766, 0.127, 0.0361], ["Si", 0.1236, 0.8783, 0.0379], ["Si", 0.3757, 0.6321, 0.0368], ["Si", 0.6269, 0.3803, 0.0378], ["Si", 0.8757, 0.1274, 0.0375], ["Si", 0.6312, 0.8748, 0.0358], ["Si", 0.873, 0.6307, 0.0339], ["Si", 0.018, 0.2311, 1.0], ["Si", 0.2268, 0.0227, 0.001], ["Si", 0.9825, 0.7808, 0.9981], ["Si", 0.2628, 0.482, 0.0047], ["Si", 0.4834, 0.2776, 0.0014], ["Si", 0.7739, 0.9864, 0.9995], ["Si", 0.5228, 0.7351, 0.9984], ["Si", 0.7238, 0.522, 0.9983], ["O", 0.9738, 0.4653, 0.4094], ["O", 0.5916, 0.5078, 0.7241], ["O", 0.203, 0.506, 0.6488], ["O", 0.8796, 0.8671, 0.5265], ["O", 0.1895, 0.5003, 0.8199], ["Sr", 0.7467, 0.5022, 0.4217], ["O", 0.7768, 0.2717, 0.4132], ["O", 0.6209, 0.125, 0.383], ["O", 0.3155, 0.704, 0.7073], ["O", 0.211, 0.8564, 0.8878], ["O", 0.0816, 0.6988, 0.7544], ["Sr", 0.1154, 0.3347, 0.8625], ["O", 0.0147, 0.027, 0.4148], ["O", 0.48, 0.0085, 0.8855], ["Sr", 0.4975, 0.8032, 0.6883], ["O", 0.0914, 0.5912, 0.5713], ["Sr", 0.713, 0.7436, 0.5059], ["Sr", 0.8917, 0.7802, 0.7686], ["Sr", 0.5139, 0.7698, 0.428], ["O", 0.2162, 0.522, 0.9645], ["Sr", 0.8688, 0.9802, 0.4717], ["Sr", 0.9889, 0.5093, 0.9475], ["O", 0.1984, 0.4154, 0.736], ["O", 0.4763, 0.793, 0.9606], ["O", 0.5265, 0.2483, 0.96], ["O", 0.0052, 0.0988, 0.6834], ["Sr", 0.6116, 0.6194, 0.779], ["O", 0.9464, 0.0014, 0.6032], ["Sr", 0.7988, 0.4384, 0.8444], ["Sr", 0.4385, 0.7959, 0.8723], ["O", 0.8236, 0.5846, 0.792], ["O", 0.8047, 0.3206, 0.5751], ["Sr", 0.968, 0.4693, 0.6074], ["Sr", 0.2902, 0.3518, 0.6069], ["O", 0.8478, 0.9922, 0.7857], ["Sr", 0.5763, 0.2585, 0.5748], ["Sr", 0.0233, 0.476, 0.777], ["O", 0.3415, 0.303, 0.8772], ["O", 0.4279, 0.7207, 0.8089], ["Sr", 0.6757, 0.9985, 0.7446], ["O", 0.7163, 0.5295, 0.4848], ["O", 0.5095, 0.5336, 0.4124], ["O", 0.344, 0.6059, 0.8928], ["Sr", 0.5369, 0.2007, 0.8522], ["Sr", 0.7295, 0.6, 0.6783], ["O", 0.6138, 0.6199, 0.9885], ["O", 0.8863, 0.8925, 0.9862], ["O", 0.1817, 0.0509, 0.7551], ["Sr", 0.2766, 0.0743, 0.8659], ["Sr", 0.209, 0.9057, 0.7046], ["Sr", 0.9797, 0.1249, 0.7504], ["Sr", 0.1421, 0.0556, 0.6303], ["Sr", 0.8269, 0.2054, 0.6534], ["Sr", 0.3976, 0.4883, 0.6877], ["O", 0.3527, 0.9376, 0.6518], ["Sr", 0.3268, 0.2189, 0.513], ["O", 0.3626, 0.1642, 0.5759], ["O", 0.1158, 0.1197, 0.9888], ["O", 0.7169, 0.0457, 0.9635], ["Sr", 0.0824, 0.6142, 0.6921], ["Sr", 0.4049, 0.8611, 0.5136], ["O", 0.5057, 0.6322, 0.647], ["Sr", 0.7547, 0.2535, 0.9398], ["O", 0.402, 0.6747, 0.4815], ["O", 0.8702, 0.8756, 0.3833], ["O", 0.9101, 0.4484, 0.6759], ["Sr", 0.7105, 0.3521, 0.7532], ["O", 0.0409, 0.7384, 0.9596], ["O", 0.9678, 0.2862, 0.9626], ["O", 0.3924, 0.1196, 0.8087], ["Sr", 0.7797, 0.3367, 0.5088], ["Sr", 0.2673, 0.5848, 0.5364], ["Sr", 0.3176, 0.2184, 0.7538], ["O", 0.0801, 0.2662, 0.611], ["O", 0.7433, 0.8016, 0.7151], ["Sr", 0.497, 0.0172, 0.9482], ["O", 0.5673, 0.2553, 0.5068], ["Sr", 0.3524, 0.9323, 0.7819], ["O", 0.2671, 0.8216, 0.5666], ["Sr", 0.9645, 0.1712, 0.5617], ["O", 0.0603, 0.1212, 0.8777], ["Sr", 0.27, 0.7091, 0.6274], ["O", 0.4581, 0.9739, 0.4039], ["O", 0.79, 0.7277, 0.6205], ["O", 0.3423, 0.268, 0.6715], ["O", 0.772, 0.4678, 0.9606], ["O", 0.5913, 0.4167, 0.8116], ["O", 0.6469, 0.9115, 0.4696], ["Sr", 0.0644, 0.9787, 0.9262], ["Sr", 0.556, 0.1006, 0.4554], ["Sr", 0.1357, 0.6572, 0.8629], ["O", 0.353, 0.0402, 0.4775], ["Sr", 0.4957, 0.1173, 0.6728], ["O", 0.9305, 0.1841, 0.492], ["Sr", 0.2649, 0.7402, 0.9457], ["O", 0.372, 0.3799, 0.995], ["O", 0.3615, 0.3818, 0.3835], ["Sr", 0.3896, 0.4239, 0.9284], ["Sr", 0.2754, 0.5469, 0.4381], ["O", 0.9933, 0.5019, 0.8838], ["O", 0.0873, 0.8059, 0.6567], ["Sr", 0.8892, 0.8856, 0.6609], ["O", 0.7084, 0.1793, 0.7105], ["Sr", 0.4308, 0.964, 0.5928], ["Sr", 0.8793, 0.1182, 0.8404], ["Sr", 0.1195, 0.319, 0.68], ["Sr", 0.5955, 0.6245, 0.5909], ["O", 0.2861, 0.7709, 0.4084], ["Sr", 0.3968, 0.4836, 0.839], ["O", 0.2691, 0.9693, 0.962], ["O", 0.7149, 0.7109, 0.4057], ["Sr", 0.2766, 0.615, 0.7653], ["O", 0.1326, 0.6183, 0.3819], ["O", 0.5731, 0.8117, 0.5567], ["O", 0.7421, 0.2459, 0.8754], ["O", 0.2078, 0.2128, 0.4065], ["O", 0.4504, 0.4679, 0.5649], ["O", 0.6324, 0.0848, 0.6187], ["Sr", 0.0327, 0.8006, 0.571], ["Sr", 0.0007, 0.2514, 0.4317], ["Sr", 0.2471, 0.9962, 0.4237], ["Sr", 0.7471, 0.9207, 0.5828], ["Sr", 0.502, 0.4741, 0.4966], ["O", 0.9189, 0.2938, 0.7998], ["O", 0.279, 0.4217, 0.4895], ["O", 0.4607, 0.9855, 0.729]]}, "structure_after_r2scan": {"lattice_angstrom": [[10.88, 0.0, 0.0], [0.0, 10.88, 0.0], [0.0, 0.0, 36.721]], "sites_fractional": [["Si", 0.9739, 0.9786, 0.3736], ["Si", 0.2659, 0.2693, 0.3694], ["Si", 0.0224, 0.5166, 0.3704], ["Si", 0.2306, 0.7279, 0.3694], ["Si", 0.519, 0.022, 0.3664], ["Si", 0.7296, 0.2253, 0.3732], ["Si", 0.4735, 0.4783, 0.3719], ["Si", 0.7708, 0.7697, 0.3695], ["Si", 0.1244, 0.3747, 0.3326], ["Si", 0.376, 0.1309, 0.3319], ["Si", 0.1221, 0.8769, 0.3355], ["Si", 0.3753, 0.6232, 0.333], ["Si", 0.6249, 0.3739, 0.3363], ["Si", 0.874, 0.1238, 0.3353], ["Si", 0.6281, 0.8756, 0.3325], ["Si", 0.8788, 0.6263, 0.3338], ["Si", 0.998, 0.2484, 0.297], ["Si", 0.2489, 0.0002, 0.2972], ["Si", 0.0016, 0.7515, 0.2963], ["Si", 0.2499, 0.4995, 0.2956], ["Si", 0.5029, 0.2538, 0.2959], ["Si", 0.7519, 0.0014, 0.296], ["Si", 0.5005, 0.75, 0.2965], ["Si", 0.7498, 0.5, 0.2978], ["Si", 0.125, 0.125, 0.2592], ["Si", 0.375, 0.375, 0.2592], ["Si", 0.125, 0.625, 0.2592], ["Si", 0.375, 0.875, 0.2592], ["Si", 0.625, 0.125, 0.2592], ["Si", 0.875, 0.375, 0.2592], ["Si", 0.625, 0.625, 0.2592], ["Si", 0.875, 0.875, 0.2592], ["Si", 0.0, 0.0, 0.2222], ["Si", 0.25, 0.25, 0.2222], ["Si", 0.0, 0.5, 0.2222], ["Si", 0.25, 0.75, 0.2222], ["Si", 0.5, 0.0, 0.2222], ["Si", 0.75, 0.25, 0.2222], ["Si", 0.5, 0.5, 0.2222], ["Si", 0.75, 0.75, 0.2222], ["Si", 0.125, 0.375, 0.1852], ["Si", 0.375, 0.125, 0.1852], ["Si", 0.125, 0.875, 0.1852], ["Si", 0.375, 0.625, 0.1852], ["Si", 0.625, 0.375, 0.1852], ["Si", 0.875, 0.125, 0.1852], ["Si", 0.625, 0.875, 0.1852], ["Si", 0.875, 0.625, 0.1852], ["Si", 0.0, 0.25, 0.1481], ["Si", 0.25, 0.0, 0.1481], ["Si", 0.0, 0.75, 0.1481], ["Si", 0.25, 0.5, 0.1481], ["Si", 0.5, 0.25, 0.1481], ["Si", 0.75, 0.0, 0.1481], ["Si", 0.5, 0.75, 0.1481], ["Si", 0.75, 0.5, 0.1481], ["Si", 0.125, 0.125, 0.1111], ["Si", 0.375, 0.375, 0.1111], ["Si", 0.125, 0.625, 0.1111], ["Si", 0.375, 0.875, 0.1111], ["Si", 0.625, 0.125, 0.1111], ["Si", 0.875, 0.375, 0.1111], ["Si", 0.625, 0.625, 0.1111], ["Si", 0.875, 0.875, 0.1111], ["Si", 0.9981, 0.0017, 0.0747], ["Si", 0.2513, 0.2478, 0.0747], ["Si", 0.9965, 0.5023, 0.0731], ["Si", 0.2491, 0.7516, 0.0738], ["Si", 0.5015, 0.9983, 0.073], ["Si", 0.7503, 0.2504, 0.0737], ["Si", 0.4982, 0.5026, 0.0743], ["Si", 0.7512, 0.7493, 0.0737], ["Si", 0.1197, 0.3684, 0.0388], ["Si", 0.3759, 0.1244, 0.0361], ["Si", 0.1217, 0.8768, 0.0378], ["Si", 0.3749, 0.6302, 0.0363], ["Si", 0.6252, 0.3778, 0.0378], ["Si", 0.8749, 0.1251, 0.0367], ["Si", 0.6287, 0.8736, 0.0358], ["Si", 0.873, 0.6274, 0.034], ["Si", 0.0187, 0.228, 0.9993], ["Si", 0.2263, 0.0197, 0.001], ["Si", 0.9806, 0.7782, 0.9981], ["Si", 0.2613, 0.4784, 0.005], ["Si", 0.4819, 0.2744, 0.0012], ["Si", 0.7714, 0.983, 0.9991], ["Si", 0.5229, 0.7329, 0.9979], ["Si", 0.7226, 0.5188, 0.9986], ["O", 0.9772, 0.4622, 0.409], ["O", 0.5909, 0.4962, 0.7237], ["O", 0.203, 0.4895, 0.648], ["O", 0.8798, 0.8574, 0.5239], ["O", 0.1788, 0.491, 0.8198], ["Sr", 0.7501, 0.4988, 0.4202], ["O", 0.7794, 0.2689, 0.4126], ["O", 0.6208, 0.1231, 0.3827], ["O", 0.3191, 0.6873, 0.7072], ["O", 0.2107, 0.8459, 0.8872], ["O", 0.0746, 0.683, 0.7514], ["Sr", 0.1035, 0.3241, 0.8624], ["O", 0.0164, 0.0253, 0.4137], ["O", 0.4728, 0.9989, 0.8831], ["Sr", 0.4993, 0.7854, 0.6856], ["O", 0.1054, 0.5844, 0.5733], ["Sr", 0.7114, 0.7346, 0.5041], ["Sr", 0.8869, 0.765, 0.7667], ["Sr", 0.5125, 0.764, 0.4267], ["O", 0.2103, 0.5156, 0.965], ["Sr", 0.8675, 0.9719, 0.469], ["Sr", 0.9831, 0.5056, 0.9482], ["O", 0.1956, 0.4026, 0.7351], ["O", 0.4752, 0.7878, 0.9597], ["O", 0.522, 0.2424, 0.9596], ["O", 1.0, 0.0875, 0.683], ["Sr", 0.6051, 0.6052, 0.779], ["O", 0.9531, 0.9825, 0.6007], ["Sr", 0.7947, 0.428, 0.8436], ["Sr", 0.4308, 0.7835, 0.8727], ["O", 0.8186, 0.5697, 0.7901], ["O", 0.8095, 0.3094, 0.5736], ["Sr", 0.9746, 0.4547, 0.6061], ["Sr", 0.2943, 0.3372, 0.6065], ["O", 0.8478, 0.9793, 0.7836], ["Sr", 0.5808, 0.2469, 0.5728], ["Sr", 0.0184, 0.4618, 0.7756], ["O", 0.3303, 0.2887, 0.8751], ["O", 0.4219, 0.7076, 0.8089], ["Sr", 0.6827, 0.9881, 0.7399], ["O", 0.7176, 0.5206, 0.4835], ["O", 0.5124, 0.5285, 0.4119], ["O", 0.3378, 0.5904, 0.8926], ["Sr", 0.5346, 0.1923, 0.851], ["Sr", 0.729, 0.5832, 0.6767], ["O", 0.6188, 0.622, 0.9879], ["O", 0.8823, 0.8874, 0.9859], ["O", 0.191, 0.0344, 0.7539], ["Sr", 0.2732, 0.0635, 0.8607], ["Sr", 0.2134, 0.8842, 0.7037], ["Sr", 0.9889, 0.109, 0.7506], ["Sr", 0.1413, 0.0394, 0.6307], ["Sr", 0.8259, 0.1989, 0.653], ["Sr", 0.3959, 0.476, 0.6874], ["O", 0.3533, 0.9202, 0.6502], ["Sr", 0.3308, 0.2124, 0.5128], ["O", 0.3713, 0.1539, 0.5751], ["O", 0.1191, 0.1193, 0.9874], ["O", 0.7139, 0.0404, 0.9627], ["Sr", 0.0798, 0.5976, 0.6905], ["Sr", 0.4063, 0.8525, 0.5118], ["O", 0.5077, 0.61, 0.6452], ["Sr", 0.7526, 0.2479, 0.9395], ["O", 0.4022, 0.6639, 0.4804], ["O", 0.8692, 0.8749, 0.3837], ["O", 0.91, 0.4328, 0.673], ["Sr", 0.7046, 0.338, 0.753], ["O", 0.0392, 0.7357, 0.9594], ["O", 0.9679, 0.2817, 0.9616], ["O", 0.4028, 0.1155, 0.8044], ["Sr", 0.7835, 0.3281, 0.5072], ["Sr", 0.2746, 0.5723, 0.5348], ["Sr", 0.3232, 0.2064, 0.7489], ["O", 0.0853, 0.2501, 0.6094], ["O", 0.7484, 0.7887, 0.7114], ["Sr", 0.4937, 0.0112, 0.9466], ["O", 0.5708, 0.246, 0.5052], ["Sr", 0.3669, 0.9227, 0.7803], ["O", 0.2682, 0.8145, 0.5641], ["Sr", 0.9673, 0.1567, 0.5601], ["O", 0.0571, 0.1066, 0.8749], ["Sr", 0.2639, 0.692, 0.6241], ["O", 0.4576, 0.9695, 0.4029], ["O", 0.7855, 0.7151, 0.6189], ["O", 0.3411, 0.2519, 0.6722], ["O", 0.7687, 0.4613, 0.9609], ["O", 0.5866, 0.4074, 0.8119], ["O", 0.643, 0.9033, 0.469], ["Sr", 0.0688, 0.9714, 0.9257], ["Sr", 0.5553, 0.0933, 0.4544], ["Sr", 0.1303, 0.6464, 0.8635], ["O", 0.3534, 0.0338, 0.4771], ["Sr", 0.4973, 0.1024, 0.6707], ["O", 0.9313, 0.1729, 0.491], ["Sr", 0.2635, 0.7312, 0.9466], ["O", 0.3718, 0.3782, 0.9948], ["O", 0.3608, 0.3811, 0.3827], ["Sr", 0.3734, 0.4066, 0.9276], ["Sr", 0.2733, 0.5398, 0.4369], ["O", 0.985, 0.4937, 0.8841], ["O", 0.0898, 0.7906, 0.6559], ["Sr", 0.8903, 0.8685, 0.6587], ["O", 0.6965, 0.174, 0.7072], ["Sr", 0.4322, 0.9513, 0.5915], ["Sr", 0.8725, 0.1046, 0.8392], ["Sr", 0.1185, 0.3046, 0.6787], ["Sr", 0.5988, 0.6108, 0.589], ["O", 0.2844, 0.7678, 0.4086], ["Sr", 0.3874, 0.4704, 0.8381], ["O", 0.2693, 0.9622, 0.9624], ["O", 0.7156, 0.708, 0.4054], ["Sr", 0.2692, 0.6046, 0.7651], ["O", 0.1317, 0.6173, 0.3811], ["O", 0.5736, 0.7998, 0.5553], ["O", 0.7397, 0.2364, 0.8745], ["O", 0.2099, 0.2104, 0.4058], ["O", 0.4528, 0.4527, 0.5623], ["O", 0.6362, 0.0714, 0.6168], ["Sr", 0.0373, 0.7922, 0.5674], ["Sr", 0.0041, 0.2476, 0.4313], ["Sr", 0.2468, 0.9934, 0.4227], ["Sr", 0.7491, 0.9081, 0.5811], ["Sr", 0.5048, 0.4626, 0.4931], ["O", 0.9137, 0.2799, 0.7987], ["O", 0.2782, 0.4122, 0.4882], ["O", 0.4689, 0.9662, 0.7261]]}, "definitions": "The barrier for holes is the channel's valence edge less the insulator's, and that for electrons is the insulator's conduction edge less the channel's. By our own rule, the glass's valence edge passes over one filled level for every 20 anions, which in oxides usually puts it 0.2 to 0.7 eV under the highest, and with nitrogen can put it further. Its conduction edge passes over up to as many empty levels that are spread over fewer than ten atoms.", "run_times": ["r²SCAN and HSE06 on the channel's crystal in our DFT code (8 atoms): 26 s on 16 vCPUs (Intel Xeon).", "melt, quench and vibrations of the glass with PET-MAD, 6 runs (100 atoms): 852 to 1,405 s each on 4 vCPUs (AMD EPYC, Intel Xeon).", "r²SCAN relaxation of the glass in our DFT code, 6 runs (100 atoms): 129 to 1,080 s each on 16 vCPUs (AMD EPYC, Intel Xeon).", "levels of the glass in our DFT code, once with HSE06 and twice with dielectric-dependent PBE0, 6 runs (100 atoms): 289 to 394 s each on 16 vCPUs (AMD EPYC, Intel Xeon).", "melt and quench of the insulator on the channel with PET-MAD, 10 runs (214 atoms): 529 to 1,007 s each on 16 vCPUs (Intel Xeon).", "r²SCAN relaxation of the stack in our DFT code, 10 runs (214 atoms): 139 to 491 s each on 16 vCPUs (AMD EPYC, Intel Xeon)."]}